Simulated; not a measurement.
{"material": "amorphous SiO₂/largely crystalline HfO₂ with an oxide layer of 75% Sr and 25% Sn", "family": "dipole layers between amorphous silica and largely crystalline hafnia", "design": {"dopant": "Sr", "codopant": "Sn", "share": 25}, "added_cations_1e14_per_cm2": {"Sn": 1.81, "Sr": 5.44}, "method": "Learned potentials made this structure. NEP89 quenched the two films, and PET-MAD relaxed them, and then, with every mass set to 25 u, melted the middle of the stack at 5000 K, held it at 3200 K for 4.5 ps, cooled it to 1400 K in 9 ps and then to 100 K, and relaxed it. r²SCAN at 500 eV (PAW, Γ point, dipole correction) then relaxed it for up to 12 steps, towards 0.12 eV/Å. Atoms tagged 0 stayed where the potentials put them, and those tagged 2 moved as one body. The undoped stacks' and crystalline oxides' values were calculated beforehand in the DFT code, with the same PAW files. A threshold shift is the vacuum step of a blank, which is the same stack with a layer of HfO₂, less this stack's.", "check_against_measurements": "This method missed its check: for six elements, differences between mean shifts were 0.32 V off, where 0.25 was allowed and predicting no change gives 0.44. That supports a large change's direction, and not its size. The other quantities are unchecked. No measured shift was compared for Sn. Measured with Sr alone, in other stacks: the most negative of five caps of unknown dose (Kirsch et al., Applied Physics Letters, 2008), whose shifts were 0.25 to 0.6 V in size (Sivasubramani et al., VLSI Symposium 2007).", "limits": "There is no silicon channel, gate metal or fixed charge, and the layer was put at the interface by hand. The potentials have no explicit long-range electrostatics. PET-MAD's energies favour large dipoles more than r²SCAN's do, so it probably exaggerates differences between layers. The slab's free faces can set its gap. The melt's height is fixed by an assumed volume for each oxide, which the added thickness mostly repeats.", "note": "This is one small glass. Its step scatters from glass to glass by 0.6 to 1.2 V, depending on the layer, so only the mean of many is a prediction. A state's shares are as the DFT code divides it among the atoms, and another division would give other shares.", "zero_of_the_shifts": "The blank only adds HfO₂ to HfO₂, which should shift nothing, yet its vacuum step lies 0.26 ± 0.05 V from that of the stack with no layer, for an unknown cause. So the zero of these shifts is unsure by about that much, and those from the blank were mostly more negative than the measured ones.", "threshold_shift_of_all_cells_V": {"mean": -0.89, "standard_error": 0.088, "cells": 121, "mean_from_the_stack_with_no_layer": -0.623}, "r2SCAN": {"vacuum_step_hafnia_less_silica_eV": 0.328, "slab_gap_eV": 1.728, "highest_filled_state_shares": {"O": 0.96, "Si": 0.0, "Hf": 0.04, "Sr": 0.0, "Sn": 0.0}, "lowest_empty_state_shares": {"O": 0.55, "Si": 0.07, "Hf": 0.01, "Sr": 0.01, "Sn": 0.37}, "threshold_shift_V": -2.153, "largest_force_left_eV_per_angstrom": 0.086, "dopants": {"Sn": {"effective_coordination_number": 4.9, "oxygen_bond_angstrom": 2.032, "share_of_its_oxygens_on_Si": 0.4, "share_of_its_oxygens_on_Hf": 0.6}, "Sr": {"effective_coordination_number": 5.25, "oxygen_bond_angstrom": 2.552, "share_of_its_oxygens_on_Si": 0.61, "share_of_its_oxygens_on_Hf": 0.5}}, "Si_O_Si_bridges": 42, "oxygens_on_one_Si": 13, "O_O_bonds": 0}, "structure_from_the_learned_potentials": {"cell_angstrom": [10.5, 10.5, 29.0], "elements": "O Si O O O O O O Si Si O O O Si O O O Si O O Si O O O Si Si O Si Si Si Si O O O O O O Si Si O Si O Si O O O O O Si Si O O O Si O O O Si O O Si O Si O O Si Si O O O O O Hf O O O Hf O O O O O O O O O Hf O Hf O O O O O O O Hf O O O O O Hf O Hf O O O Hf O Hf Hf Hf O O O Hf O Hf Hf O O O Hf Hf O Hf O Hf O O Hf O O O Hf O Hf Hf Hf O Hf O O O Sr Sn O O Sr O O O Sn Sr Sr Sr Sr O O O O", "tags": "110000110001111101010001101100011000100010010101110001001001010101101000212111222211222212122122111221111212222212121111211221222122111112122111111111111111111111", "positions_angstrom": [[10.394, 4.075, 12.089], [0.748, 1.228, 9.238], [7.84, 9.416, 5.625], [8.157, 5.403, 7.414], [1.144, 0.239, 5.872], [3.814, 4.537, 5.612], [9.922, 0.094, 11.493], [6.768, 0.952, 9.706], [5.002, 1.686, 6.147], [2.759, 5.348, 6.575], [5.724, 2.92, 5.401], [4.309, 1.957, 13.481], [4.248, 10.429, 9.349], [3.064, 10.045, 10.436], [8.37, 2.846, 11.235], [6.333, 8.21, 13.726], [7.448, 3.324, 8.923], [8.925, 4.405, 11.411], [1.737, 1.59, 7.994], [3.502, 0.353, 11.763], [8.158, 5.497, 5.787], [0.932, 2.723, 5.674], [3.029, 6.828, 5.993], [9.137, 5.027, 9.845], [9.393, 9.131, 11.698], [9.995, 9.21, 8.677], [7.651, 8.854, 11.464], [1.211, 3.752, 11.105], [6.322, 9.556, 6.191], [4.019, 7.942, 6.609], [8.679, 4.283, 8.465], [5.43, 5.793, 9.916], [10.399, 7.85, 12.27], [1.177, 5.092, 6.474], [6.14, 9.698, 7.809], [0.122, 8.522, 5.629], [2.406, 2.948, 11.871], [4.744, 5.787, 8.471], [5.435, 4.437, 5.856], [9.903, 0.354, 8.727], [7.159, 9.388, 13.001], [5.652, 0.36, 5.531], [0.051, 3.935, 6.252], [6.588, 3.034, 13.904], [9.838, 3.474, 7.646], [5.87, 2.632, 11.389], [8.956, 8.503, 7.665], [1.654, 0.187, 10.051], [2.897, 1.569, 12.687], [7.093, 2.439, 10.281], [4.578, 7.365, 8.046], [5.369, 8.294, 5.777], [9.338, 4.465, 5.298], [10.371, 0.913, 16.567], [8.583, 6.984, 5.387], [2.973, 9.179, 6.518], [0.584, 2.659, 10.034], [1.333, 9.26, 6.476], [5.412, 1.902, 7.692], [1.634, 5.254, 10.604], [9.041, 8.372, 6.043], [2.823, 8.435, 10.652], [1.845, 1.586, 6.374], [9.68, 8.443, 10.044], [5.596, 4.886, 7.418], [5.888, 1.97, 12.962], [5.594, 0.523, 8.664], [3.397, 1.702, 5.964], [1.806, 1.087, 13.706], [3.217, 5.222, 8.158], [0.969, 8.95, 8.032], [6.674, 5.241, 5.157], [6.556, 7.726, 23.416], [4.494, 1.174, 17.942], [0.013, 5.987, 23.79], [9.025, 7.636, 17.476], [7.92, 9.547, 17.77], [7.323, 0.943, 18.174], [2.454, 9.483, 23.837], [5.259, 9.475, 23.786], [2.773, 4.228, 22.013], [0.054, 4.239, 21.827], [4.335, 9.521, 20.152], [6.753, 9.247, 19.413], [2.455, 5.977, 23.831], [8.029, 0.729, 22.026], [6.555, 0.726, 23.413], [7.701, 9.48, 23.843], [2.95, 5.926, 18.323], [0.06, 0.73, 21.83], [1.684, 7.472, 18.286], [0.005, 2.49, 23.781], [2.779, 0.728, 22.022], [0.805, 7.812, 15.475], [5.31, 7.72, 21.828], [8.032, 7.733, 22.032], [3.061, 2.569, 18.511], [4.562, 6.008, 14.809], [9.366, 2.289, 20.267], [5.302, 4.225, 21.82], [2.449, 2.482, 23.832], [6.539, 9.055, 16.509], [5.535, 0.746, 19.592], [9.884, 9.618, 19.004], [0.715, 3.961, 16.825], [0.062, 7.744, 21.837], [4.373, 4.271, 18.136], [8.026, 4.234, 22.02], [3.893, 5.977, 22.303], [7.696, 2.479, 23.832], [9.144, 5.983, 22.316], [1.305, 4.232, 23.41], [2.569, 6.918, 14.987], [5.308, 0.722, 21.825], [1.943, 1.198, 19.369], [5.258, 5.971, 23.782], [5.382, 7.758, 19.644], [9.798, 5.247, 15.899], [0.402, 8.536, 17.312], [8.437, 5.677, 17.306], [5.254, 2.478, 23.779], [10.355, 2.232, 15.628], [2.184, 5.453, 16.341], [1.311, 7.733, 23.42], [1.306, 0.732, 23.414], [4.027, 6.03, 20.125], [3.895, 9.478, 22.309], [7.701, 5.976, 23.841], [9.139, 2.483, 22.307], [6.705, 2.641, 19.953], [0.011, 9.491, 23.801], [3.89, 2.479, 22.302], [4.234, 2.486, 20.217], [1.162, 10.425, 16.808], [4.646, 7.151, 17.76], [8.262, 2.687, 18.652], [7.059, 4.147, 17.842], [6.551, 4.227, 23.408], [0.153, 0.799, 19.747], [9.148, 9.483, 22.321], [2.78, 7.731, 22.025], [5.68, 4.39, 19.68], [2.303, 2.619, 16.64], [6.689, 6.141, 19.616], [9.246, 10.265, 16.314], [5.511, 4.027, 15.947], [5.539, 7.564, 15.733], [1.769, 4.276, 18.619], [3.72, 8.487, 15.404], [7.466, 7.23, 9.655], [10.041, 1.672, 17.979], [9.608, 4.248, 18.184], [6.524, 0.428, 12.96], [1.569, 7.101, 11.452], [9.105, 7.011, 14.323], [9.845, 1.488, 13.345], [5.523, 5.404, 12.528], [3.258, 0.418, 15.75], [2.482, 6.521, 13.049], [7.087, 6.172, 15.862], [8.749, 9.419, 13.449], [8.007, 5.467, 12.147]]}, "structure_after_r2SCAN": {"cell_angstrom": [10.5, 10.5, 29.0], "elements": "O Si O O O O O O Si Si O O O Si O O O Si O O Si O O O Si Si O Si Si Si Si O O O O O O Si Si O Si O Si O O O O O Si Si O O O Si O O O Si O O Si O Si O O Si Si O O O O O Hf O O O Hf O O O O O O O O O Hf O Hf O O O O O O O Hf O O O O O Hf O Hf O O O Hf O Hf Hf Hf O O O Hf O Hf Hf O O O Hf Hf O Hf O Hf O O Hf O O O Hf O Hf Hf Hf O Hf O O O Sr Sn O O Sr O O O Sn Sr Sr Sr Sr O O O O", "tags": "110000110001111101010001101100011000100010010101110001001001010101101000212111222211222212122122111221111212222212121111211221222122111112122111111111111111111111", "positions_angstrom": [[10.386, 4.085, 12.092], [0.758, 1.22, 9.26], [7.84, 9.416, 5.625], [8.157, 5.403, 7.414], [1.144, 0.239, 5.872], [3.814, 4.537, 5.612], [10.067, 0.155, 11.489], [6.816, 0.938, 9.678], [5.002, 1.686, 6.147], [2.759, 5.348, 6.575], [5.724, 2.92, 5.401], [4.408, 1.974, 13.428], [4.283, 10.444, 9.346], [3.106, 10.056, 10.426], [8.412, 2.813, 11.198], [6.467, 8.271, 13.638], [7.448, 3.324, 8.923], [8.932, 4.375, 11.383], [1.737, 1.59, 7.994], [3.536, 0.366, 11.746], [8.158, 5.497, 5.787], [0.932, 2.723, 5.674], [3.029, 6.828, 5.993], [9.21, 4.994, 9.82], [9.535, 9.184, 11.682], [9.995, 9.21, 8.677], [7.799, 8.933, 11.434], [1.222, 3.738, 11.15], [6.322, 9.556, 6.191], [4.019, 7.942, 6.609], [8.679, 4.283, 8.465], [5.422, 5.795, 9.914], [10.562, 7.904, 12.274], [1.177, 5.092, 6.474], [6.14, 9.698, 7.809], [0.122, 8.522, 5.629], [2.39, 2.916, 11.936], [4.744, 5.787, 8.471], [5.435, 4.437, 5.856], [9.903, 0.354, 8.727], [7.298, 9.449, 12.954], [5.652, 0.36, 5.531], [0.051, 3.935, 6.252], [6.717, 3.051, 13.824], [9.838, 3.474, 7.646], [5.895, 2.633, 11.334], [8.956, 8.503, 7.665], [1.698, 0.168, 10.011], [2.958, 1.549, 12.72], [7.127, 2.423, 10.264], [4.578, 7.365, 8.046], [5.369, 8.294, 5.777], [9.338, 4.465, 5.298], [11.017, 1.256, 16.416], [8.583, 6.984, 5.387], [2.973, 9.179, 6.518], [0.63, 2.665, 10.04], [1.333, 9.26, 6.476], [5.412, 1.902, 7.692], [1.691, 5.246, 10.693], [9.041, 8.372, 6.043], [2.903, 8.444, 10.623], [1.845, 1.586, 6.374], [9.76, 8.452, 10.056], [5.596, 4.886, 7.418], [5.976, 2.0, 12.904], [5.621, 0.525, 8.66], [3.397, 1.702, 5.964], [1.953, 1.006, 13.79], [3.217, 5.222, 8.158], [0.969, 8.95, 8.032], [6.674, 5.241, 5.157], [7.338, 7.953, 23.276], [5.14, 1.456, 17.787], [0.794, 6.214, 23.65], [9.596, 7.953, 17.266], [8.504, 9.83, 17.474], [7.936, 1.196, 18.046], [3.236, 9.711, 23.697], [6.041, 9.702, 23.646], [3.555, 4.455, 21.873], [0.835, 4.466, 21.686], [5.067, 9.762, 19.987], [7.435, 9.42, 19.121], [3.237, 6.205, 23.691], [8.811, 0.956, 21.885], [7.337, 0.954, 23.273], [8.483, 9.707, 23.703], [3.529, 6.139, 18.289], [0.842, 0.957, 21.689], [2.27, 7.704, 18.28], [0.787, 2.718, 23.64], [3.56, 0.956, 21.882], [1.318, 8.06, 15.425], [6.092, 7.947, 21.688], [8.813, 7.96, 21.892], [3.669, 2.83, 18.394], [4.972, 6.159, 14.81], [10.08, 2.497, 20.136], [6.084, 4.452, 21.68], [3.231, 2.71, 23.692], [7.139, 9.299, 16.2], [6.206, 1.014, 19.428], [10.485, 9.91, 18.802], [1.183, 4.229, 16.824], [0.843, 7.972, 21.697], [4.963, 4.531, 18.02], [8.807, 4.462, 21.88], [4.675, 6.204, 22.163], [8.478, 2.707, 23.691], [9.925, 6.21, 22.176], [2.087, 4.459, 23.27], [3.029, 7.104, 14.947], [6.09, 0.949, 21.685], [2.636, 1.416, 19.28], [6.04, 6.198, 23.642], [6.065, 8.01, 19.508], [10.27, 5.483, 15.968], [1.02, 8.779, 17.292], [8.859, 5.959, 17.445], [6.036, 2.705, 23.639], [10.924, 2.611, 15.515], [2.669, 5.709, 16.349], [2.093, 7.96, 23.28], [2.088, 0.959, 23.274], [4.798, 6.241, 19.997], [4.676, 9.706, 22.168], [8.483, 6.203, 23.701], [9.92, 2.711, 22.166], [7.404, 2.863, 19.888], [0.793, 9.718, 23.66], [4.671, 2.706, 22.162], [4.955, 2.746, 20.047], [1.713, 10.665, 16.718], [5.219, 7.432, 17.678], [8.911, 2.906, 18.579], [7.626, 4.27, 17.73], [7.333, 4.454, 23.268], [0.838, 1.03, 19.608], [9.929, 9.71, 22.18], [3.561, 7.958, 21.885], [6.335, 4.584, 19.528], [2.849, 2.852, 16.573], [7.461, 6.362, 19.25], [9.791, 10.738, 16.044], [6.085, 4.22, 15.88], [5.99, 7.751, 15.694], [2.368, 4.51, 18.605], [4.164, 8.668, 15.384], [7.564, 7.11, 9.857], [10.75, 2.017, 17.85], [10.136, 4.584, 18.262], [6.631, 0.471, 12.904], [1.725, 7.104, 11.495], [9.573, 7.361, 14.598], [9.98, 1.379, 13.517], [5.487, 5.509, 12.495], [3.835, 0.622, 15.727], [2.839, 6.614, 12.997], [7.551, 6.404, 15.916], [8.885, 9.499, 13.418], [7.936, 5.457, 11.97]]}, "run_times": ["melt and quench of 2 cells with the learned potential PET-MAD, 64 runs (162 atoms): 2,131 to 4,715 s each on 4 vCPUs (AMD EPYC, Intel Xeon).", "r²SCAN relaxation, 127 runs (162 atoms): 116 to 2,075 s each on 16 vCPUs (AMD EPYC, Intel Xeon).", "HSE06 single point, 3 runs (162 atoms): 518 to 958 s each on 16 vCPUs (AMD EPYC)."]}